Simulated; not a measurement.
{"formula": "PdSbO4", "space_group": "I4_1md", "property": "a calculation that gave no result", "of": {"calculation": "magnetocrystalline anisotropy", "settings": {"functional": "r2SCAN", "self-consistent": false}}, "method": {"name": "magnetocrystalline anisotropy, for the crystal as relaxed in r²SCAN", "program": "dft"}, "notes": ["The remaining notes are on the crystal's structure and ground state.", "Without a U, r²SCAN can turn an insulating oxide or halide with moments into a metal.", "r²SCAN can give a metal moments that are too large, or that the real one lacks, and can choose the wrong order."], "structure": {"cell": {"a": 6.613, "c": 6.346}, "sites": [["Pd", "4a", 0, 0, 0], ["Sb", "4a", 0, 0, 0.4894], ["O", "8b", 0, 0.1931, 0.2518], ["O", "8b", 0, 0.1935, 0.7305]], "relaxed_in": "r²SCAN", "starting_structure": "a calculated one from the Open Quantum Materials Database"}, "ground_state": {"method": "r²SCAN", "program": "dft", "energy_above_hull_meV_per_atom": 0, "magnetic_order": "ferromagnetic"}, "notes_on_the_results": {"notes": ["The anisotropy is not settled, since the spins' response to spin–orbit coupling could not be solved."]}, "run_times": {"this_calculation": ["r²SCAN single point with force-theorem magnetic anisotropy, stopped by an error (12 atoms, 256 k-points, spin-polarised): 32 s on 16 vCPUs (AMD EPYC)."]}}